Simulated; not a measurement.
{"film": "Ti5Si3", "face": "Ti₅Si₃(0001)", "precursor": "TiCl4", "co_reactants": ["Si3H8"], "about": "A calculated cycle of thermal atomic layer deposition (ALD), in growth on one face of the film itself, so it says nothing of nucleation on another material. Its values are calculated, and use a measurement only where they say so. The precursor and the process may never have been tried, and volatility wasn't calculated. * marks an adsorbed species, (g) a gas and (s) a solid. Formulas show which atoms are joined, and no multiple bonds.", "caveat": "In rev-vdW-DF2's tests of this slab with Cl, CO and an adatom, a finer k-mesh than the energies' moved an energy of adsorption by up to 0.005 eV (0.2%), and more held layers by 0.08 eV (3.8%), where the percentages are of those energies' mean size. The moments lie in the slab's held underside, and the calculated crystal has none. They vary by a few μB a cell with the method and the k-mesh, at little cost in energy. r²SCAN+rVV10 would make the clean slab a stronger magnet, and 10 meV an atom lower than without spin, but that state isn't used.", "series": ["Thermal ALD on Ti₅Si₃(0001) with Si3H8, in which the metal's precursor changes", "Thermal ALD on Ti₅Si₃(0001) from TiCl4, in which the co-reactant changes", "Thermal ALD from TiCl4 and Si3H8, in which the film or its face changes"], "conditions": "TiCl4 at 10 Pa for 2 s, then Si3H8 at 100 Pa for 10 s, each followed by 5 s in vacuum.", "method": {"slab": "The slab was cut from the crystal at rev-vdW-DF2's lattice (a = 7.444, c = 5.105 Å), and is 7.7 Å thick, with its lowest 53% of atoms held and Si and Ti outermost. In rev-vdW-DF2 it had the lowest surface energy of 13 endings of 3 low-index faces that aren't polar, each in its smallest cell, at chemical potentials midway between those of the film's equilibria with its two neighbouring solids. It's a magnet in rev-vdW-DF2, with up to 0.3 μB on an atom, and the learned potentials that proposed its structures take no spin.", "dft": "Plane-wave PAW DFT in our DFT code. Each adsorbed fragment and each step was calculated alone on a slab about 11 to 14 Å wide. Learned potentials proposed poses and paths, and rev-vdW-DF2 gave the structures and the adsorbates' harmonic vibrations. r²SCAN+rVV10, optB88-vdW and RPBE are single points on those. optB88-vdW is close kin to rev-vdW-DF2, so their agreement shows little. RPBE has no dispersion, and can leave a molecule unbound on those structures, which acts as a false barrier to its landing, so its kinetics means little for bulky precursors. r²SCAN+rVV10 would make this slab a magnet, so for states with a moment it ran without spin, and rev-vdW-DF2's change with spin was added. ", "network": "The steps were listed by rule: the loss of each ligand, the scissions of small fragments, chosen transfers of H and of ligands, and the ways to volatile products. A step outside that list may be faster. A metal complex or silane that any of our cycles doses is taken only in the pose in which it lands, even where a step makes it on the face. Some have a form that is lower by 0.2 to about 2 eV, so such a step can be far too slow.", "rates": "Harmonic transition-state theory, on the adsorbates' own modes less a saddle's lowest, with those under 50 cm⁻¹ raised to that, and ideal gases with their full entropy. There's no tunnelling, and equivalent paths count once. Diffusion and a molecule's landing in its adsorbed state are assumed to have no barrier. An atom joins or leaves a solid, with no barrier, as a bare adatom. On a flat face a lone one usually lies well above the solid, so the last ligand may leave more easily at a real step or island. A metal atom can also do so with one of the face's O, as at a kink, and in a further run with one halogen. Either can give etching, which may or may not be real. Where DFT's layers of a compound film's own elements, or of Al or Zn, gather into islands, atoms also pass straight between those and the solids, which can speed etching as well as growth, though a step's values are a lone adatom's. Other atoms first have to leave theirs.", "simulation": "Our own mean-field rate equations, with 15 sites a nm² and nothing fitted to measurements, ran from the clean face for up to 100 cycles. Residues can go on building up for thousands, so even a growth that isn't marked as still changing may later fall, or stop. By-products never return, one with a metal, Si or B but no C or H leaves no faster than its vapour pressure in that functional allows (where it isn't also a reactant, and the calculated solids and 100 Pa of O2 can make it up; RPBE's is often many powers of ten above the others', and can give false etching), and the face keeps its structure. In a cycle, residues stay on top and block the face, and a solid that their chemical potentials favour is only noted. The precursor was also run by itself, on the steps that all its cycles on this face share, and once more with its metal's carbides, nitrides, oxides and phosphides free to grow and one atomic layer of the film within reach. Any carbon of its own can also become graphite, with no barrier, in a third such run, and in no other. In those three its own O, and its N except on a nitride, are crowded as its other fragments are. No other solid has a surface of its own, so the model can miss the growth of an oxide that ends a real window. The cycles ended sooner only where they repeated exactly, or were very slow to integrate. Any others are marked as still changing if their deposit varied by over 5% plus 0.005 atoms a nm² in the last 30, unless they swing. A swing's mean can depend on the time steps. The metal and each calculated compound of the film's two elements can grow, with no barrier to nucleation or to mixing, though a bare metal atom reaches a compound only through its pure solid, and one atomic layer of the earlier film can react in each cycle, or in the whole of a reactant's run by itself. Many windows rest on that depth. Si or B that nothing takes up stays adsorbed, so its dose limits itself by assumption. Bare foreign adatoms that are under 1e-20 a site name no solid, unless the face also holds islands of them, or bare carbon chains.", "crowding": "A fragment's binding weakens as in DFT's layers of it, or of one with the same two or more atoms other than H, and steeply beyond the densest, which a small cell can make too sharp for a large ligand. Any other, and NH3, is raised by the layer's spreading pressure times its van der Waals footprint, and if it's volatile by at most its binding. Any attraction in DFT's layers is left out, unless single atoms gather into islands. A gas with a calculated vapour pressure counts as volatile above 1e-4 Pa, a sharp switch that can itself start or stop the growth. Only this cycle's own layers lend their curves, so another cycle on this face may crowd the same fragment differently. A molecule that may lie on top of the layer takes almost no room, so one that evaporates slowly can pile up past a layer. A metal complex's saddle is raised as its reactants are, and any other by the mean of its two sides. There are no hydrogen bonds between unlike species, so NH3 and H2O are hindered too much. In 5678 of our rev-vdW-DF2 calculations of a fragment or a saddle in a layer of another, made after this rule was chosen, the mean rise was 0.52 eV, and 0.80 eV by this rule, whose mean error was 0.50 eV (77% of the rises' mean size). 40% of those layers were of O, CO, Cl or F, and 75% on pure metals. A full layer can jam, since a step's products need their whole size in it, which can give a false lack of growth. Growth can be very sensitive to those sizes: making one residue 7% smaller cut one cycle's a hundredfold, and giving fragments that differ only in H their own sizes, in place of one, moved some onsets by over 200 K, in several functionals alike. The model also assumes that H crowds only H, that bare metal atoms crowd only each other, that a co-reactant's own O, N, halogen, Si, B, Al or Zn species crowd only each other (but for O beside a halide or oxide precursor), and that all the rest crowd each other. In DFT's layers those groups do crowd each other. The assumption stands in for a real layer's defects and for reactions on top of it, so the groups' amounts can add up to more than a real face holds. One further run has a single group."}, "checks_against_measurements": ["This model missed our pass mark against published processes (70% of each outcome right, and temperatures within 50 K, better than guessing their median and 75% in order). So did an earlier version, whose cases guided its changes. It ran at its own doses, on flat faces, and is fitted to no case, but wasn't built blind to any. Growth counted, self-limited or not, at any temperature that the paper tried, unless one foreign solid stayed favoured. The figures are rev-vdW-DF2's. Its new cases are too few for a pass. Of 6 processes that grew the metal, it grew it in 3, but all of those are just old cases with one more dose. In 6 that grew an oxide or a nitride, it grew no metal, but nothing else either. For 7 precursors, its temperatures of decomposition were a mean 219 K from the published ones (42% of the absolute temperature; +162 K with its sign), or 120 K (23%; +40 K) if their carbon can become graphite, against 85 K for guessing their median. Many of the published ones are only upper bounds, and one is disputed. On the old cases, which are no test of the changes, it grew the metal in 19 of the 24 that did (RPBE in 4, and rev-vdW-DF2 in 2 if every adsorbate crowds every other), and wrongly in 3 of the 11 that didn't. It was off by 78 K (16%; +58 K) in 18 lowest reported temperatures of growth, against 47 K for guessing, and by 267 K (50%; +255 K) in 8 of decomposition, or 126 K (24%; +37 K) with graphite, against 86 K. Temperatures outside 50 to 650 °C count as those ends, and without graphite 9 of the 15 precursors didn't decompose below 650 °C. Most of the processes that grew the metal burn the ligands of Ru, Rh or Ir, and none confirms the model's growth from a chloride, or of a silicide or an aluminide.", "The model also missed our pass mark on published processes for Co, Cu, Ni, Pt, W and four nitrides, with no silicide or aluminide among them. They were listed beforehand, but the model was then changed after runs on closely related cycles, and a few weren't calculated. In rev-vdW-DF2 it grew the metal in 13 of 15 that did (7 if every adsorbate crowds every other, and 4 in RPBE), though two of those were only a Cu precursor's own decomposition. The count stayed at 13 until more of nitrogen's steps were added, which made it 14, but that came after these results had been seen, so the gain is no test. It grew the metal in just 2 of 12 more that had been set aside as poorer tests. It grew a conducting nitride in 2 of 10 that did, and only from 450 °C. Of 28 that gave an oxide, another nitride or nothing, it wrongly grew the conductor in 11 (4 with that crowding), and nothing in 14. With O₂ or O₃ as the only co-reactant, all 12 processes of Co, Cu, Ni and W really gave oxides, but it gave the metal in 7. It was off by a mean 122 K (23% of the absolute temperature; +89 K with its sign) in 11 lowest reported temperatures of growth, most of all on the nitrides, against 79 K for guessing their median. In 11 temperatures of decomposition, many only bounds and none on Cu or Ni, it was off by 264 K (51%; +264 K), or 135 K (26%; +84 K) with graphite, against 66 K. Those figures count as 650 °C the 2 that didn't grow below that, and the 7 that didn't decompose (1 with graphite).", "Against the tabulated enthalpies of 26 whole reactions of 12 precursors (halides, carbonyls and RuO₄), for each molecule of precursor, the mean absolute error was 1.57 eV (47% of the mean size) in rev-vdW-DF2, 1.59 (47%) in r²SCAN+rVV10, 1.94 (57%) in optB88-vdW and 1.76 (52%) in RPBE. Every one was too far uphill in every method, so the methods' spread doesn't show this error. VASP repeated three of them in all but RPBE, and was a further 0.05 to 0.36 eV uphill (2% to 13% of the error). In rev-vdW-DF2, 93 differences between them of over 0.3 eV (5.1 on average) were 15% off, and 95% had the right sign. So rev-vdW-DF2 missed our pass mark (0.5 eV and 15%). For 3 that burn two precursors' ligands, the mean absolute error was 5.53 eV (8.9% of the mean size) in rev-vdW-DF2, 4.46 (7.1%) in r²SCAN+rVV10, 5.67 (9.1%) in optB88-vdW and 4.88 (7.8%) in RPBE. So rev-vdW-DF2 missed our pass mark (the same).", "Against 15 barriers of small molecules on Ru, Rh, Ir and NiAl, derived from measurements (three are those of functionals that match molecular beams, one of them RPBE), the mean absolute error was 0.41 eV (46% of the mean size) in rev-vdW-DF2, 0.50 (55%) in r²SCAN+rVV10, 0.35 (39%) in optB88-vdW and 0.16 (18%) in RPBE. On average rev-vdW-DF2 put the 7 from the gas 0.56 eV (77%) too low, the 5 splittings on the surface 0.29 eV (31%) too low and the 3 recombinations 0.28 eV (22%) too high. In rev-vdW-DF2, 29 differences between them of over 0.2 eV (0.87 on average) were 58% off, and 86% had the right sign. So rev-vdW-DF2 missed our pass mark (0.2 eV and 25%, with differences under 50% off and 85% right in sign). RPBE met it. Trends between faces are barely tested. No measured case had a halogen, a precursor or a large ligand, or was on Mo or a silicide.", "Against 9 binding energies of H, O and small molecules on Ru, Rh and Ir, derived from measurements, the mean absolute error was 0.33 eV (29% of the mean size) in rev-vdW-DF2, 0.49 (43%) in r²SCAN+rVV10, 0.33 (29%) in optB88-vdW and 0.29 (25%) in RPBE. In rev-vdW-DF2, all of them were too strong. RPBE's error is mostly that of NH₃ and two alkanes, which it binds too weakly or not at all. In rev-vdW-DF2, 7 differences between them of over 0.2 eV (0.61 on average) were 25% off, and 100% had the right sign. So rev-vdW-DF2 missed our pass mark (0.2 eV and 25%, with differences under 50% off and 85% right in sign). Trends between faces are barely tested. No measured case had a halogen, a precursor or a large ligand, or was on Mo or a compound."], "this_network": {"fragments": 31, "steps": {"with a saddle": 29, "with no saddle on their lowest proposed path": 5, "with an estimated top": 6, "dropped, since a fragment of theirs falls apart by itself": 2, "left out for want of a value": 1}, "layers": 7, "left_out": ["SiH3SiH2SiH2* → SiH2SiH2* + SiH3*"]}, "how_steps_are_given": "Each functional's list is the reaction energy and the barrier (electronic, in eV), and log10 of the rate constant per second at 200, 300 and 400 °C. All are for the bare face, and count from reactants that lie apart, so crowding changes them. A rate is the constant times each reactant's coverage, and a landing's is for one site at its dose's pressure. The bonds and the prefactor are rev-vdW-DF2's, and the prefactor goes with the electronic barrier at 300 °C. The lists of fastest steps rank only scissions, chosen transfers and desorption, and not additions or most other reverse steps, which may be faster.", "cycle": {"simulation": "rev-vdW-DF2's at 375 °C", "outcome": "self-limited growth, off the film's composition", "its last cycle's balance for each Ti atom, to two figures, without traces but with side reactions, which an endless supply of gas can make huge": "1.6 TiCl4(g) + 2.6 Si3H8(g) → TiSi2(s) + 0.62 TiCl3(g) + 0.28 SiH2Cl2(g) + 1.6 SiCl2(g) + 0.93 SiH3Cl(g) + 2.6 H2(g) + 3.1 SiH4(g)", "doubt": "For its gases to leave at 375 °C, the model's crowding has to weaken their binding: SiCl2's by at least 1.1 eV and TiCl3's by at least 1.8 eV. On a real face they may stay, or react in another way.", "route": "One closed route along that cycle's net flows, for one unit of TiSi2. Others run beside it, so its net reaction needn't be the balance.", "net": {"reaction": "TiCl4(g) + 2 Si3H8(g) → TiSi2(s) + 2 SiCl2(g) + 4 H2(g) + 2 SiH4(g)", "electronic energy, and free energy at 200, 300 and 400 °C with each gas at 1 bar, in eV": {"rev-vdW-DF2": [2.0, -0.87, -1.4, -1.93], "r²SCAN+rVV10": [2.81, -0.06, -0.6, -1.13], "optB88-vdW": [2.48, -0.4, -0.93, -1.46], "RPBE": [2.53, -0.34, -0.87, -1.4]}, "agreement": "The functionals agree on the sign at 300 °C, where they differ by up to 0.80 eV, or 84% of its mean size.", "by_other_methods": {"about": "Enthalpy at 298 K, partly from measurement. The gases and the solid's free atoms are in each method, in Gaussians, with rev-vdW-DF2's vibrations. The atoms condense by their elements' measured enthalpies of sublimation (CRC Handbook, 2000), and a compound forms from its elements in rev-vdW-DF2. It has no spin–orbit coupling, whose lowering of a heavy atom would put deposition further downhill. No rate or simulation uses it. Against the tabulated enthalpies of 12 reductions of gaseous halides and oxides by H₂, the mean absolute error was 0.46 eV (20% of the mean size) in ωB97M-V, 0.55 (23%) in ωB97M(2) and 0.35 (15%) in CCSD(T). So ωB97M-V missed our pass mark (0.5 eV and 15%). On the 26 reactions by which the slabs' methods were checked, the mean absolute error was 0.72 eV (21% of the mean size) in ωB97M-V, 0.85 (25%) in ωB97M(2) and 0.32 (9.4%) in CCSD(T). On the 3 that burn ligands, the mean absolute error was 1.68 eV (2.7% of the mean size) in ωB97M-V, 1.68 (2.7%) in ωB97M(2) and 0.32 (2.1%) in CCSD(T) (on the 1 that gave a value). No scored case had Rh or Ir.", "enthalpy_at_25_°C_eV": {"CCSD(T)": 1.4, "ωB97M-V": 0.74, "ωB97M(2)": 1.29}}}, "doses": [{"dose": "TiCl4", "sum": "TiCl4(g) + 4 Si* → TiSi2(s) + 2 SiCl2(g)", "steps": [{"step": "TiCl4(g) → TiCl4*", "rev-vdW-DF2": [-2.75, 0.0, 3.8, 3.7, 3.7], "r²SCAN+rVV10": [-2.92, 0.0, 3.8, 3.7, 3.7], "optB88-vdW": [-2.77, 0.0, 3.8, 3.7, 3.7], "RPBE": [-1.37, 0.0, 3.8, 3.7, 3.7]}, {"step": "TiCl4* → TiCl3* + Cl*, with no saddle by assumption", "note": "Many starts of TiCl4* fell apart as they relaxed on the learned potential PET-MAD, so the simulation lets it split and rejoin with no saddle, beside any path that has one. DFT didn't test that.", "reaction_energy_eV": {"rev-vdW-DF2": -2.29, "r²SCAN+rVV10": -2.37, "optB88-vdW": -2.17, "RPBE": -1.97}}, {"step": "TiCl3* → TiCl2* + Cl*", "rev-vdW-DF2": [-0.57, 0.37, 8.7, 9.4, 9.8], "r²SCAN+rVV10": [-0.56, 0.42, 8.2, 8.9, 9.5], "optB88-vdW": [-0.53, 0.37, 8.7, 9.4, 9.8], "RPBE": [-0.45, 0.43, 8.0, 8.8, 9.4], "bonds_at_the_saddle": "Ti–Cl 2.91 Å", "log10_prefactor": 12.6}, {"step": "TiCl2* → TiCl* + Cl*", "rev-vdW-DF2": [-0.51, 0.35, 9.0, 9.6, 10.1], "r²SCAN+rVV10": [-0.51, 0.39, 8.6, 9.3, 9.8], "optB88-vdW": [-0.47, 0.33, 9.1, 9.7, 10.2], "RPBE": [-0.37, 0.38, 8.7, 9.4, 9.8], "bonds_at_the_saddle": "Ti–Cl 2.83 Å", "log10_prefactor": 12.7}, {"step": "TiCl* → Ti* + Cl*", "rev-vdW-DF2": [-0.4, 0.46, 7.8, 8.6, 9.2], "r²SCAN+rVV10": [-0.39, 0.51, 7.3, 8.2, 8.9], "optB88-vdW": [-0.36, 0.46, 7.8, 8.6, 9.2], "RPBE": [-0.2, 0.54, 7.0, 8.0, 8.7], "bonds_at_the_saddle": "Ti–Cl 2.94 Å", "log10_prefactor": 12.7}, {"step": "Cl* + Si* → SiCl*", "times": "2", "rev-vdW-DF2": [1.47, 1.53, -2.9, -0.1, 1.9], "r²SCAN+rVV10": [1.6, 1.68, -4.5, -1.4, 0.8], "optB88-vdW": [1.46, 1.49, -2.5, 0.3, 2.2], "RPBE": [1.27, 1.33, -0.8, 1.6, 3.4], "bonds_at_the_saddle": "Si–Cl 2.59 Å", "log10_prefactor": 13.3}, {"step": "SiCl* + Cl* → SiCl2*", "times": "2", "rev-vdW-DF2": [0.86, 1.5, -3.2, -0.4, 1.5], "r²SCAN+rVV10": [0.87, 1.5, -3.3, -0.5, 1.5], "optB88-vdW": [0.82, 1.42, -2.3, 0.3, 2.1], "RPBE": [0.66, 1.11, 0.9, 3.0, 4.5], "bonds_at_the_saddle": "Si–Cl 3.13 Å", "log10_prefactor": 12.7}, {"step": "SiCl2* → SiCl2(g)", "times": "2", "rev-vdW-DF2": [3.59, 3.59, -19.8, -13.3, -8.8], "r²SCAN+rVV10": [3.9, 3.9, -23.1, -16.0, -11.1], "optB88-vdW": [3.53, 3.53, -19.1, -12.8, -8.3], "RPBE": [2.58, 2.58, -9.0, -4.4, -1.2], "log10_prefactor": 18.3}, {"step": "Ti* → Ti(s)", "reaction_energy_eV": {"rev-vdW-DF2": 0.0, "r²SCAN+rVV10": -0.03, "optB88-vdW": -0.03, "RPBE": 0.03}}, {"step": "1/2 Ti(s) + Si* → 1/2 TiSi2(s)", "times": "2", "reaction_energy_eV": {"rev-vdW-DF2": -0.57, "r²SCAN+rVV10": -0.64, "optB88-vdW": -0.48, "RPBE": -0.68}}]}, {"dose": "Si3H8", "sum": "2 Si3H8(g) → 4 H2(g) + 2 SiH4(g) + 4 Si*", "steps": [{"step": "Si3H8(g) → Si3H8*", "times": "2", "rev-vdW-DF2": [-2.64, 0.0, 4.9, 4.9, 4.8], "r²SCAN+rVV10": [-2.74, 0.0, 4.9, 4.9, 4.8], "optB88-vdW": [-2.53, 0.0, 4.9, 4.9, 4.8], "RPBE": [-1.47, 0.0, 4.9, 4.9, 4.8]}, {"step": "Si3H8* → SiH3SiH2SiH2* + H*, with no saddle by assumption", "times": "2", "note": "Many starts of Si3H8* fell apart as they relaxed on the learned potential PET-MAD, so the simulation lets it split and rejoin with no saddle, beside any path that has one. DFT didn't test that.", "reaction_energy_eV": {"rev-vdW-DF2": -1.97, "r²SCAN+rVV10": -2.09, "optB88-vdW": -1.71, "RPBE": -1.51}}, {"step": "SiH3SiH2SiH2* → SiH3SiH2* + SiH2*", "times": "2", "note": "Its top isn't a converged saddle, but is held where a learned potential's was.", "rev-vdW-DF2": [-0.8, 0.78, 4.7, 6.2, 7.2], "r²SCAN+rVV10": [-0.81, 0.79, 4.7, 6.1, 7.2], "optB88-vdW": [-0.9, 0.86, 3.9, 5.5, 6.6], "RPBE": [-0.72, 0.88, 3.7, 5.3, 6.5], "log10_prefactor": 13.0}, {"step": "SiH3SiH2* → SiH2* + SiH3*", "times": "2", "rev-vdW-DF2": [-1.0, 0.58, 7.2, 8.2, 8.9], "r²SCAN+rVV10": [-1.01, 0.65, 6.4, 7.6, 8.4], "optB88-vdW": [-0.93, 0.6, 7.0, 8.0, 8.8], "RPBE": [-0.76, 0.66, 6.3, 7.5, 8.3], "bonds_at_the_saddle": "Si–Si 4.28 Å", "log10_prefactor": 13.3}, {"step": "SiH2* → SiH* + H*", "times": "4", "rev-vdW-DF2": [-0.86, 0.38, 9.8, 10.5, 10.9], "r²SCAN+rVV10": [-0.9, 0.35, 10.1, 10.7, 11.1], "optB88-vdW": [-0.84, 0.41, 9.5, 10.2, 10.7], "RPBE": [-0.8, 0.33, 10.3, 10.9, 11.3], "bonds_at_the_saddle": "Si–H 2.12 Å", "log10_prefactor": 13.8}, {"step": "SiH* → Si* + H*", "times": "4", "rev-vdW-DF2": [-0.9, 0.25, 10.6, 11.0, 11.3], "r²SCAN+rVV10": [-0.99, 0.23, 10.7, 11.1, 11.4], "optB88-vdW": [-0.88, 0.27, 10.3, 10.7, 11.1], "RPBE": [-0.83, 0.26, 10.5, 10.9, 11.2], "bonds_at_the_saddle": "Si–H 2.11 Å", "log10_prefactor": 13.2}, {"step": "SiH3* + H* → SiH4*, with no saddle by assumption", "times": "2", "note": "Many starts of SiH4* fell apart as they relaxed on the learned potential PET-MAD, so the simulation lets it split and rejoin with no saddle, beside any path that has one. DFT didn't test that.", "reaction_energy_eV": {"rev-vdW-DF2": 1.04, "r²SCAN+rVV10": 1.08, "optB88-vdW": 1.04, "RPBE": 0.99}}, {"step": "SiH4* → SiH4(g)", "times": "2", "rev-vdW-DF2": [2.4, 2.4, -8.9, -4.5, -1.4], "r²SCAN+rVV10": [2.57, 2.57, -10.7, -6.0, -2.7], "optB88-vdW": [2.27, 2.27, -7.5, -3.3, -0.4], "RPBE": [1.66, 1.66, -0.9, 2.1, 4.2], "log10_prefactor": 16.6}, {"step": "2 H* → H2*", "times": "4", "rev-vdW-DF2": [2.3, 2.41, -12.1, -7.6, -4.4], "r²SCAN+rVV10": [2.49, 2.59, -14.1, -9.2, -5.8], "optB88-vdW": [2.28, 2.4, -12.1, -7.5, -4.4], "RPBE": [2.16, 2.29, -10.9, -6.5, -3.5], "bonds_at_the_saddle": "H–H 0.84 Å", "log10_prefactor": 13.6}, {"step": "H2* → H2(g)", "times": "4", "rev-vdW-DF2": [0.38, 0.38, 10.9, 11.4, 11.8], "r²SCAN+rVV10": [0.42, 0.42, 10.5, 11.1, 11.5], "optB88-vdW": [0.36, 0.36, 11.2, 11.7, 12.0], "RPBE": [0.17, 0.17, 13.0, 13.1, 13.1], "log10_prefactor": 14.8}]}]}, "competing_reactions": {"fastest_steps_of_each_reactant_and_ligand": {"TiCl4*": [{"step": "TiCl4* → TiCl3* + Cl*", "rev-vdW-DF2": [-2.29, 0.05, 12.1, 12.1, 12.2], "r²SCAN+rVV10": [-2.37, 0.09, 11.6, 11.8, 11.9], "optB88-vdW": [-2.17, 0.1, 11.5, 11.6, 11.8], "RPBE": [-1.97, 0.12, 11.3, 11.6, 11.7], "bonds_at_the_saddle": "Ti–Cl 2.54 Å", "log10_prefactor": 12.6}, {"step": "TiCl4* + Si* → TiCl3* + SiCl*", "note": "Its top isn't a converged saddle, but is held where a learned potential's was.", "rev-vdW-DF2": [-0.82, 0.6, 6.6, 7.7, 8.5], "r²SCAN+rVV10": [-0.77, 0.75, 5.0, 6.4, 7.3], "optB88-vdW": [-0.72, 0.67, 5.8, 7.1, 8.0], "RPBE": [-0.7, 0.71, 5.5, 6.8, 7.7], "log10_prefactor": 13.0}, {"step": "TiCl4* + SiH3* → TiCl3* + SiH3Cl*", "rev-vdW-DF2": [-0.76, 0.63, 6.0, 7.2, 8.0], "r²SCAN+rVV10": [-0.8, 0.68, 5.5, 6.8, 7.7], "optB88-vdW": [-0.66, 0.65, 5.8, 7.0, 7.9], "RPBE": [-0.63, 0.81, 4.1, 5.6, 6.7], "bonds_at_the_saddle": "Ti–Cl 3.75 Å, Cl–Si 2.47 Å", "log10_prefactor": 12.8}, {"step": "TiCl4* → TiCl4(g)", "rev-vdW-DF2": [2.75, 2.75, -11.5, -6.6, -3.2], "r²SCAN+rVV10": [2.92, 2.92, -13.4, -8.1, -4.5], "optB88-vdW": [2.77, 2.77, -11.8, -6.8, -3.4], "RPBE": [1.37, 1.37, 3.1, 5.5, 7.1], "log10_prefactor": 17.6}], "Si3H8*": [{"step": "Si3H8* → SiH3SiH2SiH2* + H*, with no saddle by assumption", "values": "as above"}, {"step": "Si3H8* → SiH3SiH2* + SiH3*", "note": "Its lowest proposed path had no saddle. Any further barrier is the height of a pose on that path over the lowest one.", "rev-vdW-DF2": [-2.12, 0.0, 12.5, 12.3, 12.2], "r²SCAN+rVV10": [-2.24, 0.0, 12.0, 11.9, 11.9], "optB88-vdW": [-2.01, 0.0, 11.7, 11.7, 11.7], "RPBE": [-1.74, 0.19, 9.6, 9.9, 10.2], "log10_prefactor": 12.3}, {"step": "Si3H8* → SiH3SiHSiH3* + H*", "rev-vdW-DF2": [-1.69, 0.27, 10.4, 10.9, 11.2], "r²SCAN+rVV10": [-1.8, 0.31, 10.0, 10.5, 10.9], "optB88-vdW": [-1.61, 0.26, 10.5, 11.0, 11.3], "RPBE": [-1.41, 0.29, 10.2, 10.7, 11.1], "bonds_at_the_saddle": "Si–H 2.44 Å", "log10_prefactor": 13.3}, {"step": "Si3H8* → Si3H8(g)", "rev-vdW-DF2": [2.64, 2.64, -9.7, -4.9, -1.5], "r²SCAN+rVV10": [2.74, 2.74, -10.8, -5.8, -2.3], "optB88-vdW": [2.53, 2.53, -8.5, -3.9, -0.7], "RPBE": [1.47, 1.47, 2.8, 5.4, 7.3], "log10_prefactor": 18.3}]}, "the_precursor_alone": {"about": "One dose and purge of the precursor on the clean face at 400 °C, in rev-vdW-DF2's simulation.", "gases_given_off_less_taken_up_per_nm2": {"TiCl3(g)": 21, "TiCl4(g)": -18}, "left_on_each_nm2": {"TiCl3*": 2.9, "SiCl2*": 1.3, "Si*": 0.49, "Cl*": 0.051}, "doubt": "For its gases to leave at 400 °C, the model's crowding has to weaken their binding: TiCl3's by at least 1.8 eV. On a real face they may stay, or react in another way.", "one_of_its_routes": "1/21 Ti5Si3(s) + TiCl4(g) → 26/21 TiCl3(g) + 1/7 SiCl2*", "steps": [{"step": "TiCl4(g) → TiCl4*", "values": "as above"}, {"step": "TiCl4* → TiCl3* + Cl*, with no saddle by assumption", "values": "as above"}, {"step": "TiCl3* → TiCl3(g)", "times": "26/21", "rev-vdW-DF2": [4.34, 4.34, -27.5, -19.6, -14.1], "r²SCAN+rVV10": [4.35, 4.35, -27.6, -19.7, -14.2], "optB88-vdW": [4.25, 4.25, -26.5, -18.8, -13.4], "RPBE": [2.93, 2.93, -12.5, -7.3, -3.6], "log10_prefactor": 18.5}, {"step": "TiCl2* + Cl* → TiCl3*", "times": "5/21", "rev-vdW-DF2": [0.57, 0.94, 3.1, 4.8, 6.0], "r²SCAN+rVV10": [0.56, 0.98, 2.7, 4.5, 5.8], "optB88-vdW": [0.53, 0.9, 3.5, 5.2, 6.4], "RPBE": [0.45, 0.88, 3.7, 5.4, 6.5], "bonds_at_the_saddle": "Ti–Cl 2.91 Å", "log10_prefactor": 13.1}, {"step": "SiCl* + Cl* → SiCl2*", "times": "1/7", "values": "as above"}, {"step": "1/2 TiSi2(s) → 1/2 Ti(s) + Si*", "times": "10/21", "reaction_energy_eV": {"rev-vdW-DF2": 0.57, "r²SCAN+rVV10": 0.64, "optB88-vdW": 0.48, "RPBE": 0.68}}, {"step": "Ti(s) → Ti*", "times": "5/21", "reaction_energy_eV": {"rev-vdW-DF2": 0.0, "r²SCAN+rVV10": 0.03, "optB88-vdW": 0.03, "RPBE": -0.03}}, {"step": "Ti* + Cl* → TiCl*", "times": "5/21", "rev-vdW-DF2": [0.4, 0.86, 4.0, 5.6, 6.7], "r²SCAN+rVV10": [0.39, 0.9, 3.6, 5.3, 6.5], "optB88-vdW": [0.36, 0.82, 4.5, 6.0, 7.1], "RPBE": [0.2, 0.74, 5.3, 6.7, 7.6], "bonds_at_the_saddle": "Ti–Cl 2.94 Å", "log10_prefactor": 13.2}, {"step": "TiCl* + Cl* → TiCl2*", "times": "5/21", "rev-vdW-DF2": [0.51, 0.85, 4.0, 5.6, 6.7], "r²SCAN+rVV10": [0.51, 0.89, 3.6, 5.3, 6.4], "optB88-vdW": [0.47, 0.8, 4.6, 6.1, 7.1], "RPBE": [0.37, 0.74, 5.2, 6.6, 7.5], "bonds_at_the_saddle": "Ti–Cl 2.83 Å", "log10_prefactor": 13.1}, {"step": "Cl* + Si* → SiCl*", "times": "1/7", "values": "as above"}, {"step": "1/7 Ti5Si3(s) + Si* → 5/7 TiSi2(s)", "times": "1/3", "reaction_energy_eV": {"rev-vdW-DF2": -0.04, "r²SCAN+rVV10": -0.05, "optB88-vdW": 0.05, "RPBE": -0.16}}]}, "by_thermodynamics": {"about": "Each reactant's most favourable overall reaction by itself or with the film, whatever its rate, among the calculated solids and this network's gases, by rev-vdW-DF2's free energy at 300 °C.", "TiCl4": {"reaction": "4/5 Ti5Si3(s) + TiCl4(g) → 3/5 Ti5Si4(s) + 2 TiCl2(s)", "electronic energy, and free energy at 200, 300 and 400 °C with each gas at 1 bar, in eV": {"rev-vdW-DF2": [-1.48, -0.27, -0.03, 0.2], "r²SCAN+rVV10": [-1.61, -0.4, -0.16, 0.07], "optB88-vdW": [-1.72, -0.5, -0.27, -0.03], "RPBE": [0.61, 1.83, 2.06, 2.3]}, "agreement": "The functionals disagree on the sign at 300 °C, where they differ by up to 2.33 eV, or 370% of its mean size."}, "Si3H8": {"reaction": "31/5 Ti5Si3(s) + Si3H8(g) → 27/5 Ti5Si4(s) + 4 TiH2(s)", "electronic energy, and free energy at 200, 300 and 400 °C with each gas at 1 bar, in eV": {"rev-vdW-DF2": [-7.47, -5.71, -5.37, -5.02], "r²SCAN+rVV10": [-7.62, -5.86, -5.52, -5.17], "optB88-vdW": [-7.31, -5.55, -5.21, -4.86], "RPBE": [-4.92, -3.16, -2.82, -2.47]}, "agreement": "The functionals agree on the sign at 300 °C, where they differ by up to 2.70 eV, or 57% of its mean size."}}, "decomposition_in_the_gas": {"method": "Single points in Gaussian bases in our DFT code, on PBE0-D3(BJ) structures, for the single steps that a search with the learned potential OrbMol-v2 found likeliest. Saddles have transition-state theory's rates, and bonds that break without one a ceiling, from rejoining at every collision. The rates are for 10 Pa of the vapour in 100 Pa of N2, and are forward ones alone, so less is lost where the products rejoin. Surfaces, chains and routes of several steps aren't counted, and can be far faster. Against 5 measured rates of silanes' and aluminium alkyls' eliminations at high pressure, the rates were off by a mean factor of 18.1 in ωB97M-V, 19.8 in PBE0-D3(BJ) and 86.0 in r²SCAN-D4. As free-energy barriers, in ωB97M-V, 8 differences between them of over 0.2 eV (0.68 on average) were 29% off, and 100% had the right sign. So ωB97M-V missed our pass mark (tenfold, with differences under 50% off and 85% right in sign). No transition metal's rate was checked, nor the slowing at low pressure. These rates aren't in the simulation.", "TiCl4": {"fastest_at_400_°C": "TiCl4 → TiCl3 + Cl", "log10 of a ceiling on the calculated channels' forward rate per second at 200, 300 and 400 °C": {"ωB97M-V": [-22.1, -15.8, -11.4], "PBE0-D3(BJ)": [-23.9, -17.2, -12.6], "r²SCAN-D4": [-27.6, -20.2, -15.1], "ωB97M(2)": [-24.8, -17.9, -13.2], "CCSD(T)": [-24.4, -17.6, -13.0]}}, "Si3H8": {"fastest_at_400_°C": "Si3H8 → SiH3SiH + SiH4", "log10 of a ceiling on the calculated channels' forward rate per second at 200, 300 and 400 °C": {"ωB97M-V": [-6.4, -2.3, 0.6], "PBE0-D3(BJ)": [-8.8, -4.2, -1.2], "r²SCAN-D4": [-8.9, -4.2, -1.1], "ωB97M(2)": [-6.9, -2.7, 0.2], "CCSD(T)": [-7.0, -2.7, 0.2]}}}}, "simulated_growth": {"about": "Simulated every 25 °C. Growth is the metal's atoms a nm² in the last cycle, and counts from 0.15. It's unlimited, as in chemical vapour deposition, if it's over 30 or if a dose of the precursor by itself still deposits over a quarter as much after 200 to 1,900 s of it, on the shared steps, which lack any traps or routes that this cycle's add. That deposit may then still be changing, by tenfold or more. What one reactant deposits otherwise is named at about that share, and etching is a net loss of the metal. Such rates assume an endless supply of gas. Self-limited growth needn't be saturated, since the cycle may clear the residues that stop a reactant by itself. A window is where growth is self-limited, the metal's share of the deposit is within 9 at.% of the film's, the precursor doesn't go on depositing with its residues, and no foreign solid is named. One is named only if it's favoured at the end of every dose (in unlimited growth, of the precursor's), among the elements and the incomplete set of compounds, nearly all binary, that were calculated. The face also has to hold over one atom a nm² of each of its foreign elements, even if only in whole ligands, so a solid may be favoured within a window too. Of several, the one that gains most for each of its atoms is named, though another may be more stable. Wherever growth passed those tests as self-limited, up to five cycles were also run with the precursor's dose 100 times as long, and likewise with that of any co-reactant with Al or Zn. The precursor's part of a deposit is its metal, and that co-reactant's is all the rest. Unless that part was then under 4.5 atoms a nm², or under 7.5 times the usual growth, whole runs followed with the dose 10 and 100 times as long, and one that swings gives its mean. A rise from one length to the next is steep if each usual dose's length adds over 0.15 atoms a nm², and over a quarter of the usual growth. Growth doesn't count as self-limited where that part passes 45 atoms a nm² (80 for the precursor on a metal, with a co-reactant of Si or B, or with one of Al or Zn where the precursor alone deposits under 0.15) with or after a steep rise, even if it then levels off. Where the hundredfold dose gave under 45, but over 13.5 and over 22.5 times the usual growth, a dose 1,000 times as long was run too, which counts only if its own rise is steep. All those runs start from the clean face, which a longer dose can poison sooner, so a rise can be missed. The amounts are given up to 400 °C, and not for the further runs. All four functionals put every checked deposition from a halide, a carbonyl or RuO4 too far uphill, by about half of its enthalpy's mean size, so a lack of growth, or etching, may be false even where they agree.", "doubt": "TiCl3 leaves as fast as its vapour pressure in the model allows at 200 °C in r²SCAN+rVV10. That rate is an upper bound, and the pressure can be several powers of ten off, so any etching, onset or end of growth there is unsure. Up to 400 °C the film is etched as TiCl3 in only some functionals (325 to 400 °C in RPBE), so that may be their error.", "rev-vdW-DF2": {"outcomes": {"50 °C": "no growth of Ti5Si3, with solid TiH2 favoured", "75 °C": "no growth of Ti5Si3, with solid TiCl3 favoured", "100 °C": "no growth of Ti5Si3, with solid TiH2 favoured", "125 to 300 °C": "no growth of Ti5Si3", "325 to 500 °C": "self-limited growth, off the film's composition", "525 °C": "etching", "550 to 650 °C": "etching; a dose converts or removes nearly all of the main solid within reach, so the amounts may depend on that assumed depth"}, "°C": [100, 150, 200, 250, 300, 350, 400], "Ti in a cycle": [0, 0, 0, 0.057, 0.75], "Si in a cycle": [0.0052, 0, 0, 0.11, 0.24, 1.5, 4.2], "Ti from the precursor alone": [0, 0, 0, -0.013, -0.02, "etches all within reach", "etches all within reach"], "still_changing_in_the_last_cycle": "125 °C", "at_300_°C_where_the_cycles_give_no_growth": {"left_on_each_nm2": {"Si*": 17, "TiCl3*": 2.8, "H*": 2.7, "Cl*": 0.17}, "most_limiting_step": "TiCl* → Ti* + Cl*, in the dose and purge of TiCl4. Its barrier on the bare face is 0.46 eV. Made ten times faster both ways, it raises the growth a few cycles later from 0.12 to 0.25, the most of 14 tried that pile up no residue. Over the last 20 of 200 more cycles the mean growth is 0.25 with that haste, and 0.12 without. It makes a bare adatom, which real growth may not need."}}, "r²SCAN+rVV10": {"°C": [100, 150, 200, 250, 300, 350, 400], "Ti in a cycle": [0, 0, 0, 0.012, 0.037], "Si in a cycle": [0, 0, 0.024], "Ti from the precursor alone": [0, 0, 0, -0.02, -0.042, "etches all within reach", "etches all within reach"], "earlier_cycles_that_did_grow_where_the_last_doesn't,_if_ten_or_more": {"225 °C": 10}, "at_350_°C_where_the_cycles_give_no_growth": {"left_on_each_nm2": {"Si*": 17, "TiCl3*": 2.7, "H*": 2.5, "Cl*": 0.29}, "most_limiting_step": "TiCl3* → TiCl3(g), in the dose and purge of TiCl4. Its barrier on the bare face is 4.35 eV. Made ten times faster both ways, it raises the growth a few cycles later from 0.12 to 0.55, the most of 18 tried that pile up no residue. Over the last 20 of 200 more cycles the mean growth is 0.55 with that haste, and 0.12 without."}}, "optB88-vdW": {"outcomes": {"50 °C": "no growth of Ti5Si3, with solid TiCl3 favoured", "75 °C": "no growth of Ti5Si3, with solid TiH2 favoured", "100 to 300 °C": "no growth of Ti5Si3", "325 to 475 °C": "self-limited growth, off the film's composition", "500 to 650 °C": "etching; a dose converts or removes nearly all of the main solid within reach, so the amounts may depend on that assumed depth"}, "°C": [100, 150, 200, 250, 300, 350, 400], "Ti in a cycle": [0, 0, 0, 0.0068, 0.71, 2.2], "Si in a cycle": [0, 0, 0, 0.014, 1.4, 4.4], "Ti from the precursor alone": [0, 0, 0, -0.046, -0.039, "etches all within reach", "etches all within reach"], "at_300_°C_where_the_cycles_give_no_growth": {"left_on_each_nm2": {"Si*": 17, "TiCl3*": 2.8, "H*": 2.7, "Cl*": 0.24}, "most_limiting_step": "TiCl* → Ti* + Cl*, in the dose and purge of TiCl4. Its barrier on the bare face is 0.46 eV. Made ten times faster both ways, it raises the growth a few cycles later from 0.12 to 0.28, the most of 17 tried that pile up no residue. Over the last 20 of 200 more cycles the mean growth is 0.28 with that haste, and 0.12 without. It makes a bare adatom, which real growth may not need."}}, "RPBE": {"outcomes": {"50 to 125 °C": "no growth of Ti5Si3", "150 to 275 °C": "self-limited growth, off the film's composition", "300 °C": "no growth of Ti5Si3", "325 to 350 °C": "etching", "375 to 650 °C": "etching; a dose converts or removes nearly all of the main solid within reach, so the amounts may depend on that assumed depth"}, "°C": [100, 150, 200, 250, 300, 350, 400], "Ti in a cycle": [0.035, 1.2, 0.8, 0.42, 0.071, -1.8, -9.4], "Si in a cycle": [0.07, 2.3, 1.6, 0.83, 0.14, -5.6], "Ti from the precursor alone": [0, 0, -0.03, "etches all within reach", "etches all within reach", "etches all within reach", "etches all within reach"], "earlier_cycles_that_did_grow_where_the_last_doesn't,_if_ten_or_more": {"125 °C": 33}, "at_125_°C_where_the_cycles_give_no_growth": {"left_on_each_nm2": {"Si*": 14, "H*": 3.3, "TiCl3*": 2.6, "SiH*": 0.64}}}, "rev-vdW-DF2, if every adsorbate crowds every other": {"50 to 100 °C": "no growth of Ti5Si3, with solid TiH2 favoured", "125 to 400 °C": "no growth of Ti5Si3", "425 to 525 °C": "self-limited growth, off the film's composition", "550 to 650 °C": "etching; a dose converts or removes nearly all of the main solid within reach, so the amounts may depend on that assumed depth"}, "rev-vdW-DF2, if a metal atom can join or leave the film with one halogen, as at a kink": {"50 °C": "no growth of Ti5Si3, with solid TiH2 favoured", "75 °C": "no growth of Ti5Si3, with solid TiCl3 favoured", "100 to 175 °C": "no growth of Ti5Si3", "200 to 500 °C": "self-limited growth, off the film's composition", "525 °C": "etching", "550 to 650 °C": "etching; a dose converts or removes nearly all of the main solid within reach, so the amounts may depend on that assumed depth"}}, "one_simulated_cycle": {"about": "Cycle 6 of rev-vdW-DF2's simulation at 375 °C, on each nm². Only the largest amounts are given.", "doses": [{"dose": "TiCl4", "gases_given_off_less_taken_up": {"TiCl4(g)": -2.8, "SiCl2(g)": 2.0, "TiCl3(g)": 0.89}, "left_after_its_purge": {"Si*": 12, "TiCl3*": 2.2, "H*": 2.1, "SiCl2*": 0.92, "Cl*": 0.71}, "change_in_solids": {"TiSi2(s)": 0.53, "TiSi(s)": 0.028}}, {"dose": "Si3H8", "gases_given_off_less_taken_up": {"SiH4(g)": 4.5, "Si3H8(g)": -3.8, "H2(g)": 3.7, "SiH3Cl(g)": 1.3, "TiCl4(g)": 0.49, "SiH2Cl2(g)": 0.4, "SiCl2(g)": 0.22}, "left_after_its_purge": {"Si*": 16, "H*": 2.1, "Cl*": 2.0, "TiCl3*": 0.88}, "change_in_solids": {"TiSi2(s)": 0.9, "TiSi(s)": -0.026}}]}, "simulated_window_up_to_400_°C": {"rev-vdW-DF2": "none", "r²SCAN+rVV10": "none", "optB88-vdW": "none", "RPBE": "none", "agreement": "No functional has one.", "rev-vdW-DF2, if every adsorbate crowds every other": "none", "rev-vdW-DF2, if the steps whose tops weren't found have no barrier": "none", "rev-vdW-DF2, if a metal atom can join or leave the film with one halogen, as at a kink": "none", "self-limited growth, without the window's other conditions": {"rev-vdW-DF2": "325 to 400 °C", "r²SCAN+rVV10": "375 to 400 °C", "optB88-vdW": "325 to 400 °C", "RPBE": "150 to 275 °C"}}}